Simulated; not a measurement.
{"formula": "Ta2Ni3Ge", "space_group": "P6_3/mmc", "property": "magnetocrystalline anisotropy and orbital moments", "method": {"name": "r²SCAN with spin–orbit coupling, in the projected form, by second variation, summed by tetrahedra, without the spins' canting", "program": "dft", "known_error": "On 20 ferromagnetic metals in our tests, given their measured structures and orders, it had the measured easy direction for 16 and the anisotropy constant within a factor of two for 10, but another order can reverse its sign. r²SCAN has no unique form for spins that can tilt. On 60 random magnets with small cells, in the DFT code but with smearing, older PAW data and coarser k-meshes, the spin–orbit part in its multicollinear form, which we trust less, differed from the projected form's by a median of 21%, and had the other sign for 6."}, "notes": ["The anisotropy is for 0 K, and includes the dipolar energy. We haven't tested the orbital moments against measurements.", "The remaining notes are on the crystal's structure and ground state.", "r²SCAN can give a metal moments that are too large, or that the real one lacks, and can choose the wrong order."], "caution": "Some of these results are doubtful; see the notes after them.", "structure": {"cell": {"a": 4.871, "c": 7.709}, "sites": [["Ta", "4f", "1/3", "2/3", 0.0633], ["Ni", "6h", 0.8294, 0.6588, 0.25], ["Ge", "2a", 0, 0, 0]], "relaxed_in": "r²SCAN", "starting_structure": "a calculated one from the Materials Project"}, "values": {"anisotropy_constant_MJ_per_m3": -0.5, "anisotropy_energy_meV_per_magnetic_atom": -0.05, "easy_plane_at_right_angles_to": "c", "direction_is_clear_of_the_k_point_error": true, "field_that_turns_it_out_of_the_plane_T": 2.9, "spin_magnetisation_T": 0.44, "orbital_moments_μB": {"spins along c": {"Ta": -0.055, "Ni": 0.053, "Ge": 0.003}, "spins along a": {"Ta": -0.048, "Ni": 0.051, "Ge": 0.0}}}, "ground_state": {"method": "r²SCAN", "program": "dft", "energy_above_hull_meV_per_atom": 27, "magnetic_order": "ferromagnetic"}, "notes_on_the_results": {"notes": ["Spin–orbit coupling is added to the collinear state by second variation. In r²SCAN the spin moments within atomic spheres are Ta 0.48, Ni 0.60 μB. The magnetic atoms are taken to be those of Ta and Ni.", "The spins lie in the plane at right angles to c. Along c they cost 0.050 meV per magnetic atom more, so K = −0.50 MJ/m³, to within about 0.21 from the k-points and how they are summed.", "In meV per magnetic atom, the energy along a less that along c is made of −0.0083 from spin–orbit coupling in second variation with smearing, −0.0407 from removing the smearing and −0.0007 from the dipolar fields between the atoms (without a sample's shape). Half the change in each element's spin–orbit energy is Ta +0.0213, Ni −0.0224, Ge +0.0102. That splits what two elements cause together equally between them, and would add up to the first part if second order were exact. Here the shares add up to +0.0092, which is far from it, so they are at best a rough guide to which element causes the anisotropy.", "Orbital moments are means over a site's atoms, projected on orthogonalised (Löwdin) atomic orbitals, in second variation, and positive where parallel to the atom's spin.", "As a magnet it has no easy axis, and so no magnetic hardness.", "The elements' parts nearly cancel, so second variation may be far off a self-consistent result.", "The dipolar part is summed over the spin density of the run without spin–orbit coupling. It leaves out each atom's field on itself, taking an atom to be all the points that lie nearest to it.", "In its projected form, r²SCAN sees the spin density only along the direction that is being tested, so a tilt of the spins away from that direction has no exchange field. Symmetry lets the spins cant when they lie along some of these directions. The projected form leaves out the energy of that canting, which can exceed the whole anisotropy, and reverse its sign.", "By the DFT code's own check, second variation's spin–orbit part may be off even in sign, through terms of higher order in the coupling or too coarse a k-mesh.", "The finest k-mesh has 8,640 points. The directions' energies are summed on it by tetrahedra, which have no smearing but converge more slowly with the k-mesh. The density, the spin and orbital moments and the elements' shares have a Gaussian smearing of 0.1 eV. The PAW data and the cutoff, of 528 eV, are the defaults of the DFT code."]}, "run_times": {"this_property": ["r²SCAN single point (12 atoms, 320 k-points, spin-polarised): 36 s on 4 vCPUs (Intel Xeon).", "NumPy and SciPy, dipolar sum over the spin density: 8 s on 4 vCPUs (Intel Xeon).", "r²SCAN single point with force-theorem magnetic anisotropy, continued from the converged state, 2 runs (12 atoms, 320 k-points, spin-polarised): 7.1 min (2,560-point k-mesh for the non-self-consistent bands) and 15 min (8,640-point k-mesh for the non-self-consistent bands) on 4 vCPUs (Intel Xeon).", "Together these used 92 vCPU-minutes."]}}